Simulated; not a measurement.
{"formula": "CoCr2O4", "space_group": "Fd-3m", "property": "infrared spectrum", "method": {"name": "PBEsol+U (U = 3.32 eV on Co and 2.8 eV on Cr), from the harmonic vibrations at Γ and the Born charges", "program": "dft", "known_error": "In our tests of r²SCAN on 200 measured infrared and Raman lines of 41 crystals, half of the frequencies were within 1.6% and nine in ten within 7%, soft ones worst, but no intensity was compared with a measurement; none of those tests was in PBEsol+U."}, "notes": ["By symmetry, the optical modes are A1g + Eg + 3T2g, seen in Raman spectra alone; 4T1u, seen in infrared spectra alone; and 2A2u + 2Eu + T1g + 2T2u, seen in neither.", "The lines are at their harmonic, transverse frequencies. Stability away from Γ wasn't calculated. Only some are described one by one, mostly the strongest. Intensities are areas, averaged over directions and for a mole of the formula as it's written. A relative one has the largest as 100, and is null where symmetry forbids the line. Only the main shares of the kinetic energy are given. A line with no motion named may still stretch bonds.", "The remaining notes are on the crystal's structure and ground state.", "In our tests on oxides, the gap in r²SCAN with a U missed measured ones by 0.5 eV on average, and was about as often too wide as too narrow.", "r²SCAN+U can choose the wrong magnetic order, or give one to a crystal that really has none."], "caution": "Some of these results are doubtful; see the notes after them.", "values": {"infrared_active_lines": 4, "strongest_line_cm-1": 481, "its_intensity_km_per_mol": 3499, "total_intensity_km_per_mol": 4819, "highest_polar_longitudinal_frequency_cm-1": 672, "lines": [{"frequency_cm-1": 192, "symmetry": "T2g", "relative_intensity": null, "raman_active": true, "kinetic_energy": "Co 94%"}, {"frequency_cm-1": 208, "symmetry": "T1u", "relative_intensity": 4, "raman_active": false, "kinetic_energy": "Co 60%, Cr 27%"}, {"frequency_cm-1": 387, "symmetry": "T1u", "relative_intensity": 4, "raman_active": false, "kinetic_energy": "Cr 74%"}, {"frequency_cm-1": 481, "symmetry": "T1u", "relative_intensity": 100, "raman_active": false, "kinetic_energy": "O 66%, Cr 34%", "motion": "stretches Cr–O"}, {"frequency_cm-1": 583, "symmetry": "T1u", "relative_intensity": 30, "raman_active": false, "kinetic_energy": "O 80%, Cr 19%", "motion": "stretches Cr–O and Co–O"}, {"frequency_cm-1": 664, "symmetry": "A1g", "relative_intensity": null, "raman_active": true, "kinetic_energy": "O 100%", "motion": "stretches Co–O and Cr–O"}], "all_absorbing_lines_cm-1": [208, 387, 481, 583], "their_relative_intensities": [4, 4, 100, 30]}, "structure": {"origin_choice": 2, "cell": {"a": 8.351}, "sites": [["Co", "8a", 0.125, 0.125, 0.125], ["Cr", "16d", 0.5, 0.5, 0.5], ["O", "32e", 0.2619, 0.2619, 0.2619]], "relaxed_in": "r²SCAN+U (U = 2.3 eV on Co and 1 eV on Cr)", "starting_structure": "a measured one from the Crystallography Open Database"}, "measured": ["The measured highest Raman-active phonon that isn't an LO mode is 688 cm⁻¹, at 300 K, by Raman spectroscopy (Efthimiopoulos et al., Physical Review B, 2015).", "A measured frequency includes anharmonicity, which a harmonic one leaves out, and a mode that the measurement doesn't see can lie higher."], "ground_state": {"method": "r²SCAN+U", "program": "dft", "energy_above_hull_meV_per_atom": 0, "magnetic_order": "ferrimagnetic"}, "notes_on_the_results": {"notes": ["Perturbation theory here doesn't take r²SCAN+U with spin, so the crystal was relaxed again in PBEsol+U, with a U of 3.32 eV on Co and 2.8 eV on Cr. These results are for that crystal, and the structure that is given is the one from which it began. The new cell is 1.0% smaller, and its gap on the k-mesh is 2.21 eV.", "The Born charges, as means over directions and each element's atoms, are 2.40 for Co, 3.10 for Cr and −2.15 for O. A flat surface's strongest phonon polariton, at which the permittivity is −1, lies at 655 cm⁻¹."]}, "run_times": {"this_property": ["PBEsol+U single point, 5 runs (14 atoms, spin-polarised): from 4 s (4×4×4 k-mesh, light settings) to 14 s (7×7×7 k-mesh) on 4 vCPUs (AMD EPYC), summing to 38 s.", "PBEsol+U search for the lowest filling of the orbitals, 2 runs (14 atoms, 16 k-points, spin-polarised, light settings): 3 to 12 s each on 4 vCPUs (AMD EPYC).", "PBEsol+U relaxation (14 atoms, 4×4×4 k-mesh, spin-polarised, 4 steps): 14 s on 4 vCPUs (AMD EPYC).", "PBEsol+U single point with band energies, 4 runs (14 atoms, 7×7×7 k-mesh, spin-polarised): from 14 s (bands at 21 k-points) to 17 s (bands at 34 k-points) on 4 vCPUs (AMD EPYC), summing to 60 s.", "PBEsol+U DFPT Γ-point phonons, permittivity and Born charges with their ground state (14 atoms, 5×5×5 k-mesh, spin-polarised): 1.8 min on 16 vCPUs (AMD EPYC).", "Together these used 37 vCPU-minutes."]}}